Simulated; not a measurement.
{"material": "amorphous Sc₀.₇Hf₀.₃O₁.₆₅ on GaN", "family": "amorphous insulators on GaN and silicon carbide", "design": {"channel": "GaN", "host": "Sc", "guest": "Hf", "share": 0.3, "nitrogen": 0}, "what": "one periodic stack of amorphous Sc₀.₇Hf₀.₃O₁.₆₅ and GaN(0001), with two interfaces", "formula": "Ga120Hf12Sc28H18N120O75", "method": "Quenched from the melt with the learned potential PET-MAD, and partly relaxed in r²SCAN with the channel's inner planes held. The barriers use this stack's line-up, HSE06 edges for the channel, and dielectric-dependent PBE0 edges for the vibrating glass. The channel is two mirrored halves, whose backs are capped with hydrogen and face each other across a gap.", "check_against_measurements": {"summary": "Barriers for holes were compared with 18 photoemission values from three groups, mostly of simple oxides on GaN. A change of insulator within one group's values was 0.63 eV off, against 1.03 eV for predicting no change, but among the metal oxides alone it was hardly better than predicting no change. Barriers for electrons failed the same check (1.6 eV off, no better than no change), and oxynitrides, the interface's own dipole and the other properties are unchecked.", "properties": {"barrier for holes": {"bar": "missed, with an error in a change of 0.63 eV, where 0.5 was allowed and predicting no change gives 1.03", "least_change_taken_as_resolved": "0.65 eV"}}, "failed": {"barrier for electrons": "an error in a change of 1.63 eV, against a bar of 0.50 and 1.60 for predicting no change"}}, "known_limit": "Against 12 measured cases on GaN and SiC, ten of this method's conduction edges were within about 0.8 eV, as often high as low. MgO's was about 3 eV too low, and that of an oxide of Al and Ti 1.5 eV too high. So a change in the barrier for electrons between insulators was no better than predicting none.", "caveats": ["By our own rule, a cell is partly crystallised if its cations' strongest Bragg peak is over half a perfect crystal's. Glassy ones have 0.15 to 0.4 of it, and some lie between.", "The hybrid's gaps of these glasses can miss those of real films by about 2 eV either way. Silica's is 9.9 eV against a measured 8.9 (Afanas'ev and Stesmans, 2000), and MgO's barriers on GaN are 2.3 eV for holes and 0.1 for electrons, against a measured 1.2 and 2.8 (Supardan and colleagues, 2019)."], "quench_ps": 13.8, "partly_crystallised": false, "strongest_bragg_peak_of_the_cations": 0.339, "barriers_ev": {"electrons": 1.76, "holes": 1.052}, "r2scan_gap_at_one_k_point_ev": 2.429, "largest_force_left_ev_angstrom": 0.051, "structure_from_learned_potential": {"lattice_angstrom": [[9.567, 5.524, 0.0], [-9.567, 5.524, 0.0], [0.0, 0.0, 47.006]], "sites_fractional": [["Ga", 0.9966, 0.5037, 0.5948], ["Ga", 0.1654, 0.8361, 0.5978], ["Ga", 0.9997, 0.0051, 0.5961], ["Ga", 0.1643, 0.3399, 0.5963], ["Ga", 0.3341, 0.6733, 0.5963], ["Ga", 0.3301, 0.1731, 0.599], ["Ga", 0.4961, 0.5021, 0.5975], ["Ga", 0.665, 0.839, 0.597], ["Ga", 0.4957, 0.0024, 0.5976], ["Ga", 0.664, 0.337, 0.5983], ["Ga", 0.8323, 0.6706, 0.5954], ["Ga", 0.8282, 0.1675, 0.5947], ["N", 0.1656, 0.6708, 0.5831], ["N", 0.3306, 0.0059, 0.5846], ["N", 0.1664, 0.1736, 0.5833], ["N", 0.3318, 0.5044, 0.5834], ["N", 0.4998, 0.839, 0.5827], ["N", 0.4974, 0.3363, 0.5839], ["N", 0.663, 0.6697, 0.5837], ["N", 0.8321, 0.0018, 0.5827], ["N", 0.6608, 0.1697, 0.5835], ["N", 0.8282, 0.502, 0.5825], ["N", 0.0006, 0.837, 0.583], ["N", 0.9968, 0.3351, 0.5824], ["Ga", 0.1668, 0.6676, 0.5416], ["Ga", 0.3331, 0.0011, 0.5424], ["Ga", 0.1674, 0.1677, 0.5418], ["Ga", 0.3333, 0.5003, 0.5417], ["Ga", 0.5003, 0.8342, 0.5416], ["Ga", 0.4996, 0.3335, 0.5423], ["Ga", 0.6658, 0.667, 0.5419], ["Ga", 0.8332, 0.9998, 0.5413], ["Ga", 0.6651, 0.1671, 0.5418], ["Ga", 0.8319, 0.4996, 0.5413], ["Ga", 0.0006, 0.8338, 0.5416], ["Ga", 0.0, 0.3334, 0.5411], ["N", 0.0, 0.5, 0.528], ["N", 0.1667, 0.8333, 0.528], ["N", 0.0, 0.0, 0.528], ["N", 0.1667, 0.3333, 0.528], ["N", 0.3333, 0.6667, 0.528], ["N", 0.3333, 0.1667, 0.528], ["N", 0.5, 0.5, 0.528], ["N", 0.6667, 0.8333, 0.528], ["N", 0.5, 0.0, 0.528], ["N", 0.6667, 0.3333, 0.528], ["N", 0.8333, 0.6667, 0.528], ["N", 0.8333, 0.1667, 0.528], ["Ga", 0.0, 0.5, 0.4864], ["Ga", 0.1667, 0.8333, 0.4864], ["Ga", 0.0, 0.0, 0.4864], ["Ga", 0.1667, 0.3333, 0.4864], ["Ga", 0.3333, 0.6667, 0.4864], ["Ga", 0.3333, 0.1667, 0.4864], ["Ga", 0.5, 0.5, 0.4864], ["Ga", 0.6667, 0.8333, 0.4864], ["Ga", 0.5, 0.0, 0.4864], ["Ga", 0.6667, 0.3333, 0.4864], ["Ga", 0.8333, 0.6667, 0.4864], ["Ga", 0.8333, 0.1667, 0.4864], ["N", 0.1667, 0.6667, 0.4728], ["N", 0.3333, 1.0, 0.4728], ["N", 0.1667, 0.1667, 0.4728], ["N", 0.3333, 0.5, 0.4728], ["N", 0.5, 0.8333, 0.4728], ["N", 0.5, 0.3333, 0.4728], ["N", 0.6667, 0.6667, 0.4728], ["N", 0.8333, 1.0, 0.4728], ["N", 0.6667, 0.1667, 0.4728], ["N", 0.8333, 0.5, 0.4728], ["N", 0.0, 0.8333, 0.4728], ["N", 1.0, 0.3333, 0.4728], ["Ga", 0.1667, 0.6667, 0.4311], ["Ga", 0.3333, 1.0, 0.4311], ["Ga", 0.1667, 0.1667, 0.4311], ["Ga", 0.3333, 0.5, 0.4311], ["Ga", 0.5, 0.8333, 0.4311], ["Ga", 0.5, 0.3333, 0.4311], ["Ga", 0.6667, 0.6667, 0.4311], ["Ga", 0.8333, 1.0, 0.4311], ["Ga", 0.6667, 0.1667, 0.4311], ["Ga", 0.8333, 0.5, 0.4311], ["Ga", 0.0, 0.8333, 0.4311], ["Ga", 1.0, 0.3333, 0.4311], ["N", 0.0, 0.5, 0.4175], ["N", 0.1667, 0.8333, 0.4175], ["N", 0.0, 0.0, 0.4175], ["N", 0.1667, 0.3333, 0.4175], ["N", 0.3333, 0.6667, 0.4175], ["N", 0.3333, 0.1667, 0.4175], ["N", 0.5, 0.5, 0.4175], ["N", 0.6667, 0.8333, 0.4175], ["N", 0.5, 0.0, 0.4175], ["N", 0.6667, 0.3333, 0.4175], ["N", 0.8333, 0.6667, 0.4175], ["N", 0.8333, 0.1667, 0.4175], ["Ga", 0.0, 0.5, 0.3759], ["Ga", 0.1667, 0.8333, 0.3759], ["Ga", 0.0, 0.0, 0.3759], ["Ga", 0.1667, 0.3333, 0.3759], ["Ga", 0.3333, 0.6667, 0.3759], ["Ga", 0.3333, 0.1667, 0.3759], ["Ga", 0.5, 0.5, 0.3759], ["Ga", 0.6667, 0.8333, 0.3759], ["Ga", 0.5, 0.0, 0.3759], ["Ga", 0.6667, 0.3333, 0.3759], ["Ga", 0.8333, 0.6667, 0.3759], ["Ga", 0.8333, 0.1667, 0.3759], ["N", 0.1667, 0.6667, 0.3623], ["N", 0.3333, 1.0, 0.3623], ["N", 0.1667, 0.1667, 0.3623], ["N", 0.3333, 0.5, 0.3623], ["N", 0.5, 0.8333, 0.3623], ["N", 0.5, 0.3333, 0.3623], ["N", 0.6667, 0.6667, 0.3623], ["N", 0.8333, 1.0, 0.3623], ["N", 0.6667, 0.1667, 0.3623], ["N", 0.8333, 0.5, 0.3623], ["N", 0.0, 0.8333, 0.3623], ["N", 1.0, 0.3333, 0.3623], ["H", 0.3333, 1.0, 0.3406], ["H", 0.1667, 0.1667, 0.3406], ["H", 0.3333, 0.5, 0.3406], ["H", 0.5, 0.8333, 0.3406], ["H", 0.6667, 0.6667, 0.3406], ["H", 0.6667, 0.1667, 0.3406], ["H", 0.8333, 0.5, 0.3406], ["H", 0.0, 0.8333, 0.3406], ["H", 1.0, 0.3333, 0.3406], ["Ga", 0.0028, 0.496, 0.0016], ["Ga", 0.1703, 0.8285, 0.998], ["Ga", 0.0043, 0.9975, 0.9999], ["Ga", 0.1679, 0.3306, 0.999], ["Ga", 0.3333, 0.6639, 0.0072], ["Ga", 0.3378, 0.1648, 0.0017], ["Ga", 0.5022, 0.5044, 0.9977], ["Ga", 0.6712, 0.8307, 0.9984], ["Ga", 0.5047, 0.9989, 0.9995], ["Ga", 0.6668, 0.3335, 0.9999], ["Ga", 0.8366, 0.6656, 0.9994], ["Ga", 0.8378, 0.1686, 0.9998], ["N", 0.1672, 0.6636, 0.0154], ["N", 0.337, 0.9964, 0.0132], ["N", 0.1694, 0.1645, 0.0137], ["N", 0.3324, 0.4964, 0.014], ["N", 0.5037, 0.8315, 0.0128], ["N", 0.5013, 0.3373, 0.013], ["N", 0.6694, 0.6667, 0.0135], ["N", 0.8361, 0.9988, 0.0126], ["N", 0.6688, 0.1663, 0.0138], ["N", 0.835, 0.4986, 0.0135], ["N", 0.0063, 0.8324, 0.0132], ["N", 0.004, 0.3295, 0.0144], ["Ga", 0.1653, 0.6667, 0.0564], ["Ga", 0.3335, 0.9988, 0.0549], ["Ga", 0.1665, 0.1662, 0.0551], ["Ga", 0.3331, 0.4974, 0.0558], ["Ga", 0.5025, 0.8349, 0.0556], ["Ga", 0.5006, 0.3346, 0.0548], ["Ga", 0.6673, 0.6667, 0.0547], ["Ga", 0.834, 1.0, 0.0546], ["Ga", 0.6672, 0.167, 0.0551], ["Ga", 0.8331, 0.4998, 0.055], ["Ga", 0.0009, 0.8331, 0.0547], ["Ga", 0.0007, 0.3324, 0.0554], ["N", 0.0, 0.5, 0.0689], ["N", 0.1667, 0.8333, 0.0689], ["N", 0.0, 0.0, 0.0689], ["N", 0.1667, 0.3333, 0.0689], ["N", 0.3333, 0.6667, 0.0689], ["N", 0.3333, 0.1667, 0.0689], ["N", 0.5, 0.5, 0.0689], ["N", 0.6667, 0.8333, 0.0689], ["N", 0.5, 0.0, 0.0689], ["N", 0.6667, 0.3333, 0.0689], ["N", 0.8333, 0.6667, 0.0689], ["N", 0.8333, 0.1667, 0.0689], ["Ga", 0.0, 0.5, 0.1105], ["Ga", 0.1667, 0.8333, 0.1105], ["Ga", 0.0, 0.0, 0.1105], ["Ga", 0.1667, 0.3333, 0.1105], ["Ga", 0.3333, 0.6667, 0.1105], ["Ga", 0.3333, 0.1667, 0.1105], ["Ga", 0.5, 0.5, 0.1105], ["Ga", 0.6667, 0.8333, 0.1105], ["Ga", 0.5, 0.0, 0.1105], ["Ga", 0.6667, 0.3333, 0.1105], ["Ga", 0.8333, 0.6667, 0.1105], ["Ga", 0.8333, 0.1667, 0.1105], ["N", 0.1667, 0.6667, 0.1241], ["N", 0.3333, 1.0, 0.1241], ["N", 0.1667, 0.1667, 0.1241], ["N", 0.3333, 0.5, 0.1241], ["N", 0.5, 0.8333, 0.1241], ["N", 0.5, 0.3333, 0.1241], ["N", 0.6667, 0.6667, 0.1241], ["N", 0.8333, 1.0, 0.1241], ["N", 0.6667, 0.1667, 0.1241], ["N", 0.8333, 0.5, 0.1241], ["N", 0.0, 0.8333, 0.1241], ["N", 1.0, 0.3333, 0.1241], ["Ga", 0.1667, 0.6667, 0.1658], ["Ga", 0.3333, 1.0, 0.1658], ["Ga", 0.1667, 0.1667, 0.1658], ["Ga", 0.3333, 0.5, 0.1658], ["Ga", 0.5, 0.8333, 0.1658], ["Ga", 0.5, 0.3333, 0.1658], ["Ga", 0.6667, 0.6667, 0.1658], ["Ga", 0.8333, 1.0, 0.1658], ["Ga", 0.6667, 0.1667, 0.1658], ["Ga", 0.8333, 0.5, 0.1658], ["Ga", 0.0, 0.8333, 0.1658], ["Ga", 1.0, 0.3333, 0.1658], ["N", 0.0, 0.5, 0.1794], ["N", 0.1667, 0.8333, 0.1794], ["N", 0.0, 0.0, 0.1794], ["N", 0.1667, 0.3333, 0.1794], ["N", 0.3333, 0.6667, 0.1794], ["N", 0.3333, 0.1667, 0.1794], ["N", 0.5, 0.5, 0.1794], ["N", 0.6667, 0.8333, 0.1794], ["N", 0.5, 0.0, 0.1794], ["N", 0.6667, 0.3333, 0.1794], ["N", 0.8333, 0.6667, 0.1794], ["N", 0.8333, 0.1667, 0.1794], ["Ga", 0.0, 0.5, 0.221], ["Ga", 0.1667, 0.8333, 0.221], ["Ga", 0.0, 0.0, 0.221], ["Ga", 0.1667, 0.3333, 0.221], ["Ga", 0.3333, 0.6667, 0.221], ["Ga", 0.3333, 0.1667, 0.221], ["Ga", 0.5, 0.5, 0.221], ["Ga", 0.6667, 0.8333, 0.221], ["Ga", 0.5, 0.0, 0.221], ["Ga", 0.6667, 0.3333, 0.221], ["Ga", 0.8333, 0.6667, 0.221], ["Ga", 0.8333, 0.1667, 0.221], ["N", 0.1667, 0.6667, 0.2346], ["N", 0.3333, 1.0, 0.2346], ["N", 0.1667, 0.1667, 0.2346], ["N", 0.3333, 0.5, 0.2346], ["N", 0.5, 0.8333, 0.2346], ["N", 0.5, 0.3333, 0.2346], ["N", 0.6667, 0.6667, 0.2346], ["N", 0.8333, 1.0, 0.2346], ["N", 0.6667, 0.1667, 0.2346], ["N", 0.8333, 0.5, 0.2346], ["N", 0.0, 0.8333, 0.2346], ["N", 1.0, 0.3333, 0.2346], ["H", 0.3333, 1.0, 0.2563], ["H", 0.1667, 0.1667, 0.2563], ["H", 0.3333, 0.5, 0.2563], ["H", 0.5, 0.8333, 0.2563], ["H", 0.6667, 0.6667, 0.2563], ["H", 0.6667, 0.1667, 0.2563], ["H", 0.8333, 0.5, 0.2563], ["H", 0.0, 0.8333, 0.2563], ["H", 1.0, 0.3333, 0.2563], ["O", 0.9628, 0.1809, 0.6855], ["Sc", 0.527, 0.6818, 0.9324], ["Sc", 0.5082, 0.1459, 0.9392], ["O", 0.9007, 0.6371, 0.7409], ["Sc", 0.8353, 0.3605, 0.94], ["O", 0.0126, 0.4804, 0.9634], ["O", 0.6819, 0.8509, 0.9583], ["Sc", 0.3233, 0.5399, 0.6632], ["O", 0.3413, 0.6865, 0.6352], ["O", 0.2416, 0.25, 0.7446], ["O", 0.5317, 0.9233, 0.7447], ["O", 0.1524, 0.3543, 0.6367], ["Hf", 0.7195, 0.0595, 0.7717], ["O", 0.4039, 0.0077, 0.9026], ["Sc", 0.0526, 0.6061, 0.7116], ["O", 0.5035, 0.626, 0.6885], ["O", 0.7292, 0.2248, 0.7479], ["Sc", 0.0594, 0.8789, 0.8315], ["O", 0.1673, 0.827, 0.7979], ["O", 0.9694, 0.485, 0.6332], ["O", 0.0245, 0.6895, 0.8455], ["O", 0.9834, 0.8349, 0.9051], ["Sc", 0.0205, 0.8046, 0.7666], ["Sc", 0.753, 0.8819, 0.8789], ["O", 0.535, 0.1871, 0.853], ["O", 0.5857, 0.5327, 0.7425], ["Sc", 0.9671, 0.3239, 0.6534], ["Hf", 0.8677, 0.2553, 0.7155], ["O", 0.6572, 0.3539, 0.6377], ["O", 0.1868, 0.7266, 0.7452], ["O", 0.6935, 0.7197, 0.9073], ["Hf", 0.1934, 0.1664, 0.9411], ["O", 0.9018, 0.1042, 0.7916], ["O", 0.6867, 0.1858, 0.917], ["O", 0.0525, 0.9892, 0.7966], ["O", 0.3267, 0.9687, 0.6919], ["Sc", 0.6571, 0.0099, 0.6576], ["O", 0.2176, 0.0079, 0.8526], ["O", 0.9719, 0.6847, 0.6847], ["O", 0.4346, 0.2632, 0.7033], ["O", 0.8363, 0.6808, 0.635], ["Hf", 0.3653, 0.1233, 0.8765], ["O", 0.3415, 0.153, 0.9617], ["O", 0.3572, 0.5721, 0.7387], ["O", 0.7597, 0.2182, 0.8038], ["O", 0.1891, 0.7909, 0.9616], ["O", 0.8444, 0.7501, 0.7899], ["Sc", 0.6648, 0.6848, 0.6565], ["Hf", 0.8646, 0.8314, 0.9349], ["O", 0.023, 0.0158, 0.6346], ["Sc", 0.5005, 0.3458, 0.6615], ["O", 0.5783, 0.8803, 0.9033], ["Hf", 0.5227, 0.7551, 0.7216], ["Sc", 0.8382, 0.5162, 0.6589], ["O", 0.224, 0.6408, 0.685], ["O", 0.4908, 0.5491, 0.9614], ["O", 0.1862, 0.3136, 0.9605], ["Sc", 0.3463, 0.8876, 0.7718], ["Sc", 0.0087, 0.8529, 0.6591], ["O", 0.8841, 0.8783, 0.8484], ["Sc", 0.5078, 0.0462, 0.715], ["Hf", 0.6255, 0.1002, 0.8324], ["O", 0.6769, 0.5203, 0.6815], ["Sc", 0.7673, 0.6539, 0.7148], ["O", 0.0213, 0.0012, 0.9594], ["Hf", 0.3895, 0.4089, 0.7227], ["Hf", 0.3179, 0.8277, 0.663], ["O", 0.1748, 0.7416, 0.8981], ["Sc", 0.9169, 0.9864, 0.7082], ["Sc", 0.1403, 0.6366, 0.9363], ["O", 0.3563, 0.7532, 0.8499], ["O", 0.7141, 0.4492, 0.7921], ["Sc", 0.1904, 0.5635, 0.7626], ["O", 0.5069, 0.874, 0.6889], ["O", 0.4909, 0.5105, 0.6377], ["O", 0.6615, 0.8647, 0.7872], ["O", 0.8807, 0.1004, 0.739], ["O", 0.5427, 0.612, 0.8121], ["O", 0.5332, 0.0076, 0.9602], ["Sc", 0.1547, 0.1856, 0.6592], ["O", 0.1044, 0.028, 0.687], ["O", 0.1699, 0.8357, 0.6377], ["Sc", 0.0569, 0.1158, 0.7668], ["O", 0.6576, 0.323, 0.9605], ["O", 0.6707, 0.9487, 0.8441], ["O", 0.008, 0.4299, 0.7396], ["O", 0.8307, 0.8197, 0.6818], ["O", 0.3055, 0.2161, 0.9052], ["Sc", 0.8465, 0.3966, 0.7789], ["Sc", 0.9822, 0.6752, 0.8873], ["O", 0.3644, 0.0387, 0.7466], ["O", 0.4874, 0.9827, 0.6373], ["O", 0.9384, 0.5162, 0.9128], ["O", 0.3375, 0.6655, 0.922], ["O", 0.2804, 0.3649, 0.6854], ["O", 0.8411, 0.1838, 0.9607], ["O", 0.9157, 0.4148, 0.6867], ["O", 0.6679, 0.8484, 0.6366], ["O", 0.7198, 0.8123, 0.7276], ["O", 0.327, 0.7014, 0.7919], ["Hf", 0.7094, 0.0305, 0.9339], ["O", 0.8132, 0.1635, 0.6339], ["Sc", 0.5008, 0.7669, 0.816], ["Sc", 0.1664, 0.6723, 0.822], ["Sc", 0.8367, 0.9178, 0.81], ["O", 0.5128, 0.9854, 0.801], ["O", 0.329, 0.2062, 0.6383], ["O", 0.6887, 0.1428, 0.692], ["Sc", 0.2566, 0.0798, 0.7182], ["Hf", 0.6581, 0.5838, 0.7839], ["O", 0.0456, 0.5128, 0.7956], ["Hf", 0.3744, 0.8106, 0.8911], ["O", 0.0424, 0.9618, 0.7396], ["O", 0.8404, 0.6862, 0.9614], ["O", 0.8552, 0.0079, 0.9119]]}, "structure_after_r2scan": {"lattice_angstrom": [[9.567, 5.524, 0.0], [-9.567, 5.524, 0.0], [0.0, 0.0, 47.006]], "sites_fractional": [["Ga", 0.9948, 0.502, 0.5952], ["Ga", 0.164, 0.8341, 0.5979], ["Ga", 0.9983, 0.0031, 0.5962], ["Ga", 0.1629, 0.338, 0.5965], ["Ga", 0.3329, 0.6711, 0.5961], ["Ga", 0.329, 0.1712, 0.5988], ["Ga", 0.4949, 0.5004, 0.5974], ["Ga", 0.6637, 0.8375, 0.5969], ["Ga", 0.494, 0.0001, 0.5976], ["Ga", 0.6619, 0.3353, 0.5984], ["Ga", 0.831, 0.6688, 0.5956], ["Ga", 0.8267, 0.1659, 0.5951], ["N", 0.1642, 0.6688, 0.5832], ["N", 0.3291, 0.0036, 0.5846], ["N", 0.1651, 0.1721, 0.5834], ["N", 0.3303, 0.5024, 0.5833], ["N", 0.4986, 0.8375, 0.5827], ["N", 0.496, 0.3349, 0.5838], ["N", 0.6623, 0.6686, 0.5838], ["N", 0.8311, 0.001, 0.5828], ["N", 0.6595, 0.168, 0.5837], ["N", 0.8268, 0.5004, 0.5827], ["N", 0.9993, 0.8353, 0.5832], ["N", 0.9955, 0.3337, 0.5827], ["Ga", 0.1665, 0.6674, 0.5417], ["Ga", 0.3329, 0.0009, 0.5425], ["Ga", 0.1672, 0.1677, 0.5419], ["Ga", 0.3332, 0.5002, 0.5418], ["Ga", 0.5002, 0.8343, 0.5416], ["Ga", 0.4995, 0.3333, 0.5423], ["Ga", 0.6658, 0.6668, 0.542], ["Ga", 0.8331, 0.9998, 0.5415], ["Ga", 0.665, 0.167, 0.542], ["Ga", 0.8317, 0.4995, 0.5415], ["Ga", 0.0005, 0.8336, 0.5417], ["Ga", 0.9998, 0.3333, 0.5414], ["N", 0.0, 0.5, 0.528], ["N", 0.1667, 0.8333, 0.528], ["N", 0.0, 0.0, 0.528], ["N", 0.1667, 0.3333, 0.528], ["N", 0.3333, 0.6667, 0.528], ["N", 0.3333, 0.1667, 0.528], ["N", 0.5, 0.5, 0.528], ["N", 0.6667, 0.8333, 0.528], ["N", 0.5, 0.0, 0.528], ["N", 0.6667, 0.3333, 0.528], ["N", 0.8333, 0.6667, 0.528], ["N", 0.8333, 0.1667, 0.528], ["Ga", 0.0, 0.5, 0.4864], ["Ga", 0.1667, 0.8333, 0.4864], ["Ga", 0.0, 0.0, 0.4864], ["Ga", 0.1667, 0.3333, 0.4864], ["Ga", 0.3333, 0.6667, 0.4864], ["Ga", 0.3333, 0.1667, 0.4864], ["Ga", 0.5, 0.5, 0.4864], ["Ga", 0.6667, 0.8333, 0.4864], ["Ga", 0.5, 0.0, 0.4864], ["Ga", 0.6667, 0.3333, 0.4864], ["Ga", 0.8333, 0.6667, 0.4864], ["Ga", 0.8333, 0.1667, 0.4864], ["N", 0.1667, 0.6667, 0.4728], ["N", 0.3333, 1.0, 0.4728], ["N", 0.1667, 0.1667, 0.4728], ["N", 0.3333, 0.5, 0.4728], ["N", 0.5, 0.8333, 0.4728], ["N", 0.5, 0.3333, 0.4728], ["N", 0.6667, 0.6667, 0.4728], ["N", 0.8333, 1.0, 0.4728], ["N", 0.6667, 0.1667, 0.4728], ["N", 0.8333, 0.5, 0.4728], ["N", 0.0, 0.8333, 0.4728], ["N", 1.0, 0.3333, 0.4728], ["Ga", 0.1667, 0.6667, 0.4311], ["Ga", 0.3333, 1.0, 0.4311], ["Ga", 0.1667, 0.1667, 0.4311], ["Ga", 0.3333, 0.5, 0.4311], ["Ga", 0.5, 0.8333, 0.4311], ["Ga", 0.5, 0.3333, 0.4311], ["Ga", 0.6667, 0.6667, 0.4311], ["Ga", 0.8333, 1.0, 0.4311], ["Ga", 0.6667, 0.1667, 0.4311], ["Ga", 0.8333, 0.5, 0.4311], ["Ga", 0.0, 0.8333, 0.4311], ["Ga", 1.0, 0.3333, 0.4311], ["N", 0.0, 0.5, 0.4175], ["N", 0.1667, 0.8333, 0.4175], ["N", 0.0, 0.0, 0.4175], ["N", 0.1667, 0.3333, 0.4175], ["N", 0.3333, 0.6667, 0.4175], ["N", 0.3333, 0.1667, 0.4175], ["N", 0.5, 0.5, 0.4175], ["N", 0.6667, 0.8333, 0.4175], ["N", 0.5, 0.0, 0.4175], ["N", 0.6667, 0.3333, 0.4175], ["N", 0.8333, 0.6667, 0.4175], ["N", 0.8333, 0.1667, 0.4175], ["Ga", 0.0, 0.5, 0.3759], ["Ga", 0.1667, 0.8333, 0.3759], ["Ga", 0.0, 0.0, 0.3759], ["Ga", 0.1667, 0.3333, 0.3759], ["Ga", 0.3333, 0.6667, 0.3759], ["Ga", 0.3333, 0.1667, 0.3759], ["Ga", 0.5, 0.5, 0.3759], ["Ga", 0.6667, 0.8333, 0.3759], ["Ga", 0.5, 0.0, 0.3759], ["Ga", 0.6667, 0.3333, 0.3759], ["Ga", 0.8333, 0.6667, 0.3759], ["Ga", 0.8333, 0.1667, 0.3759], ["N", 0.1667, 0.6667, 0.3623], ["N", 0.3333, 1.0, 0.3623], ["N", 0.1667, 0.1667, 0.3623], ["N", 0.3333, 0.5, 0.3623], ["N", 0.5, 0.8333, 0.3623], ["N", 0.5, 0.3333, 0.3623], ["N", 0.6667, 0.6667, 0.3623], ["N", 0.8333, 1.0, 0.3623], ["N", 0.6667, 0.1667, 0.3623], ["N", 0.8333, 0.5, 0.3623], ["N", 0.0, 0.8333, 0.3623], ["N", 1.0, 0.3333, 0.3623], ["H", 0.3333, 1.0, 0.3406], ["H", 0.1667, 0.1667, 0.3406], ["H", 0.3333, 0.5, 0.3406], ["H", 0.5, 0.8333, 0.3406], ["H", 0.6667, 0.6667, 0.3406], ["H", 0.6667, 0.1667, 0.3406], ["H", 0.8333, 0.5, 0.3406], ["H", 0.0, 0.8333, 0.3406], ["H", 1.0, 0.3333, 0.3406], ["Ga", 0.0034, 0.4953, 0.0016], ["Ga", 0.1717, 0.8274, 0.9979], ["Ga", 0.0052, 0.9966, 0.9998], ["Ga", 0.1688, 0.3299, 0.9987], ["Ga", 0.3336, 0.6638, 0.0066], ["Ga", 0.3385, 0.164, 0.0014], ["Ga", 0.5029, 0.504, 0.9978], ["Ga", 0.6721, 0.83, 0.9985], ["Ga", 0.5059, 0.9985, 0.9994], ["Ga", 0.6675, 0.3325, 0.9998], ["Ga", 0.8374, 0.6651, 0.9995], ["Ga", 0.8385, 0.1677, 0.9997], ["N", 0.1675, 0.6626, 0.0154], ["N", 0.3383, 0.996, 0.0132], ["N", 0.1704, 0.1638, 0.0135], ["N", 0.3331, 0.4962, 0.0138], ["N", 0.5047, 0.8309, 0.0128], ["N", 0.502, 0.3364, 0.0129], ["N", 0.6705, 0.6665, 0.0135], ["N", 0.8372, 0.9981, 0.0126], ["N", 0.67, 0.1658, 0.0138], ["N", 0.8355, 0.4976, 0.0135], ["N", 0.0074, 0.8319, 0.0132], ["N", 0.0049, 0.3288, 0.0143], ["Ga", 0.1653, 0.6666, 0.0563], ["Ga", 0.3336, 0.9988, 0.0547], ["Ga", 0.1667, 0.1662, 0.055], ["Ga", 0.333, 0.4974, 0.0555], ["Ga", 0.5024, 0.8348, 0.0555], ["Ga", 0.5007, 0.3345, 0.0547], ["Ga", 0.6672, 0.6667, 0.0547], ["Ga", 0.8341, 1.0, 0.0545], ["Ga", 0.6674, 0.1671, 0.055], ["Ga", 0.8331, 0.4999, 0.0549], ["Ga", 0.0011, 0.8332, 0.0546], ["Ga", 0.0008, 0.3323, 0.0553], ["N", 0.0, 0.5, 0.0689], ["N", 0.1667, 0.8333, 0.0689], ["N", 0.0, 0.0, 0.0689], ["N", 0.1667, 0.3333, 0.0689], ["N", 0.3333, 0.6667, 0.0689], ["N", 0.3333, 0.1667, 0.0689], ["N", 0.5, 0.5, 0.0689], ["N", 0.6667, 0.8333, 0.0689], ["N", 0.5, 0.0, 0.0689], ["N", 0.6667, 0.3333, 0.0689], ["N", 0.8333, 0.6667, 0.0689], ["N", 0.8333, 0.1667, 0.0689], ["Ga", 0.0, 0.5, 0.1105], ["Ga", 0.1667, 0.8333, 0.1105], ["Ga", 0.0, 0.0, 0.1105], ["Ga", 0.1667, 0.3333, 0.1105], ["Ga", 0.3333, 0.6667, 0.1105], ["Ga", 0.3333, 0.1667, 0.1105], ["Ga", 0.5, 0.5, 0.1105], ["Ga", 0.6667, 0.8333, 0.1105], ["Ga", 0.5, 0.0, 0.1105], ["Ga", 0.6667, 0.3333, 0.1105], ["Ga", 0.8333, 0.6667, 0.1105], ["Ga", 0.8333, 0.1667, 0.1105], ["N", 0.1667, 0.6667, 0.1241], ["N", 0.3333, 1.0, 0.1241], ["N", 0.1667, 0.1667, 0.1241], ["N", 0.3333, 0.5, 0.1241], ["N", 0.5, 0.8333, 0.1241], ["N", 0.5, 0.3333, 0.1241], ["N", 0.6667, 0.6667, 0.1241], ["N", 0.8333, 1.0, 0.1241], ["N", 0.6667, 0.1667, 0.1241], ["N", 0.8333, 0.5, 0.1241], ["N", 0.0, 0.8333, 0.1241], ["N", 1.0, 0.3333, 0.1241], ["Ga", 0.1667, 0.6667, 0.1658], ["Ga", 0.3333, 1.0, 0.1658], ["Ga", 0.1667, 0.1667, 0.1658], ["Ga", 0.3333, 0.5, 0.1658], ["Ga", 0.5, 0.8333, 0.1658], ["Ga", 0.5, 0.3333, 0.1658], ["Ga", 0.6667, 0.6667, 0.1658], ["Ga", 0.8333, 1.0, 0.1658], ["Ga", 0.6667, 0.1667, 0.1658], ["Ga", 0.8333, 0.5, 0.1658], ["Ga", 0.0, 0.8333, 0.1658], ["Ga", 1.0, 0.3333, 0.1658], ["N", 0.0, 0.5, 0.1794], ["N", 0.1667, 0.8333, 0.1794], ["N", 0.0, 0.0, 0.1794], ["N", 0.1667, 0.3333, 0.1794], ["N", 0.3333, 0.6667, 0.1794], ["N", 0.3333, 0.1667, 0.1794], ["N", 0.5, 0.5, 0.1794], ["N", 0.6667, 0.8333, 0.1794], ["N", 0.5, 0.0, 0.1794], ["N", 0.6667, 0.3333, 0.1794], ["N", 0.8333, 0.6667, 0.1794], ["N", 0.8333, 0.1667, 0.1794], ["Ga", 0.0, 0.5, 0.221], ["Ga", 0.1667, 0.8333, 0.221], ["Ga", 0.0, 0.0, 0.221], ["Ga", 0.1667, 0.3333, 0.221], ["Ga", 0.3333, 0.6667, 0.221], ["Ga", 0.3333, 0.1667, 0.221], ["Ga", 0.5, 0.5, 0.221], ["Ga", 0.6667, 0.8333, 0.221], ["Ga", 0.5, 0.0, 0.221], ["Ga", 0.6667, 0.3333, 0.221], ["Ga", 0.8333, 0.6667, 0.221], ["Ga", 0.8333, 0.1667, 0.221], ["N", 0.1667, 0.6667, 0.2346], ["N", 0.3333, 1.0, 0.2346], ["N", 0.1667, 0.1667, 0.2346], ["N", 0.3333, 0.5, 0.2346], ["N", 0.5, 0.8333, 0.2346], ["N", 0.5, 0.3333, 0.2346], ["N", 0.6667, 0.6667, 0.2346], ["N", 0.8333, 1.0, 0.2346], ["N", 0.6667, 0.1667, 0.2346], ["N", 0.8333, 0.5, 0.2346], ["N", 0.0, 0.8333, 0.2346], ["N", 1.0, 0.3333, 0.2346], ["H", 0.3333, 1.0, 0.2563], ["H", 0.1667, 0.1667, 0.2563], ["H", 0.3333, 0.5, 0.2563], ["H", 0.5, 0.8333, 0.2563], ["H", 0.6667, 0.6667, 0.2563], ["H", 0.6667, 0.1667, 0.2563], ["H", 0.8333, 0.5, 0.2563], ["H", 0.0, 0.8333, 0.2563], ["H", 1.0, 0.3333, 0.2563], ["O", 0.9678, 0.182, 0.6857], ["Sc", 0.5289, 0.6795, 0.9321], ["Sc", 0.5092, 0.1427, 0.939], ["O", 0.9017, 0.6297, 0.7412], ["Sc", 0.8366, 0.3567, 0.9399], ["O", 0.013, 0.4788, 0.9635], ["O", 0.684, 0.8486, 0.9583], ["Sc", 0.324, 0.5342, 0.6627], ["O", 0.34, 0.6811, 0.6349], ["O", 0.2414, 0.2422, 0.7443], ["O", 0.5317, 0.9176, 0.7447], ["O", 0.1509, 0.3502, 0.637], ["Hf", 0.7217, 0.0517, 0.7715], ["O", 0.4058, 0.0034, 0.9025], ["Sc", 0.0496, 0.5984, 0.7118], ["O", 0.5045, 0.6306, 0.687], ["O", 0.7328, 0.2209, 0.7487], ["Sc", 0.0625, 0.8692, 0.8313], ["O", 0.1655, 0.8141, 0.7978], ["O", 0.9655, 0.4811, 0.6335], ["O", 0.0265, 0.68, 0.8453], ["O", 0.9862, 0.8292, 0.9055], ["Sc", 0.0205, 0.7966, 0.7668], ["Sc", 0.7557, 0.8758, 0.8788], ["O", 0.5407, 0.1809, 0.8535], ["O", 0.5879, 0.5192, 0.7426], ["Sc", 0.9656, 0.3218, 0.6539], ["Hf", 0.8668, 0.2496, 0.7157], ["O", 0.6517, 0.3505, 0.6377], ["O", 0.1893, 0.7156, 0.7449], ["O", 0.6953, 0.7149, 0.9073], ["Hf", 0.194, 0.1629, 0.9408], ["O", 0.9039, 0.0958, 0.7915], ["O", 0.6885, 0.1825, 0.917], ["O", 0.0537, 0.9791, 0.7964], ["O", 0.3173, 0.9558, 0.6921], ["Sc", 0.653, 0.0048, 0.6576], ["O", 0.2258, 0.9935, 0.8523], ["O", 0.964, 0.6775, 0.6853], ["O", 0.4367, 0.248, 0.7042], ["O", 0.8336, 0.6763, 0.6352], ["Hf", 0.3686, 0.1179, 0.8761], ["O", 0.3419, 0.15, 0.9615], ["O", 0.3595, 0.5616, 0.7379], ["O", 0.7606, 0.2072, 0.804], ["O", 0.1967, 0.7887, 0.9619], ["O", 0.8449, 0.7407, 0.7902], ["Sc", 0.6615, 0.6816, 0.6564], ["Hf", 0.8668, 0.8274, 0.9349], ["O", 0.0195, 0.0104, 0.6347], ["Sc", 0.4927, 0.3395, 0.6621], ["O", 0.579, 0.8748, 0.9037], ["Hf", 0.5193, 0.7486, 0.7212], ["Sc", 0.8315, 0.5091, 0.6591], ["O", 0.2193, 0.6308, 0.6845], ["O", 0.4934, 0.5476, 0.9614], ["O", 0.1874, 0.3099, 0.9602], ["Sc", 0.3465, 0.8773, 0.772], ["Sc", 0.005, 0.8464, 0.6591], ["O", 0.8871, 0.8698, 0.8485], ["Sc", 0.502, 0.0381, 0.7146], ["Hf", 0.6254, 0.0898, 0.8324], ["O", 0.6695, 0.5145, 0.6817], ["Sc", 0.7687, 0.6482, 0.7145], ["O", 0.0227, 0.9983, 0.9594], ["Hf", 0.3939, 0.3972, 0.7231], ["Hf", 0.3143, 0.8192, 0.6628], ["O", 0.1761, 0.7372, 0.8983], ["Sc", 0.9166, 0.9816, 0.7081], ["Sc", 0.1417, 0.6332, 0.9362], ["O", 0.3565, 0.7418, 0.8502], ["O", 0.7159, 0.4398, 0.7928], ["Sc", 0.1921, 0.5528, 0.7622], ["O", 0.5011, 0.87, 0.6888], ["O", 0.4887, 0.5079, 0.6372], ["O", 0.6631, 0.8589, 0.7876], ["O", 0.878, 0.0919, 0.7389], ["O", 0.5454, 0.6024, 0.812], ["O", 0.5351, 0.0054, 0.9601], ["Sc", 0.1519, 0.1798, 0.659], ["O", 0.1013, 0.0225, 0.6869], ["O", 0.1656, 0.8286, 0.6377], ["Sc", 0.0579, 0.1069, 0.7669], ["O", 0.6587, 0.3187, 0.9606], ["O", 0.6721, 0.9396, 0.8443], ["O", 0.0092, 0.4234, 0.7393], ["O", 0.8281, 0.8157, 0.6819], ["O", 0.3026, 0.207, 0.9045], ["Sc", 0.848, 0.387, 0.7792], ["Sc", 0.9835, 0.6693, 0.887], ["O", 0.3585, 0.0257, 0.7467], ["O", 0.4835, 0.9776, 0.6373], ["O", 0.9397, 0.5113, 0.9126], ["O", 0.3383, 0.6603, 0.9218], ["O", 0.2999, 0.3598, 0.6839], ["O", 0.8425, 0.1799, 0.9607], ["O", 0.9088, 0.4086, 0.6871], ["O", 0.6653, 0.8456, 0.6364], ["O", 0.7143, 0.8012, 0.7279], ["O", 0.3284, 0.6909, 0.7918], ["Hf", 0.7109, 0.0268, 0.9337], ["O", 0.8118, 0.1605, 0.6343], ["Sc", 0.5012, 0.7567, 0.8161], ["Sc", 0.1675, 0.6605, 0.8219], ["Sc", 0.8385, 0.9093, 0.8101], ["O", 0.5085, 0.9735, 0.8018], ["O", 0.3259, 0.2005, 0.6379], ["O", 0.6875, 0.1345, 0.6926], ["Sc", 0.2524, 0.068, 0.7181], ["Hf", 0.6603, 0.5737, 0.7839], ["O", 0.0488, 0.4998, 0.7956], ["Hf", 0.3744, 0.8048, 0.8911], ["O", 0.0397, 0.9536, 0.7395], ["O", 0.8429, 0.6832, 0.9614], ["O", 0.8568, 0.0033, 0.9117]]}, "definitions": "The barrier for holes is the channel's valence edge less the insulator's, and that for electrons is the insulator's conduction edge less the channel's. By our own rule, the glass's valence edge passes over one filled level for every 20 anions, which in oxides usually puts it 0.2 to 0.7 eV under the highest, and with nitrogen can put it further. Its conduction edge passes over up to as many empty levels that are spread over fewer than ten atoms.", "run_times": ["r²SCAN and HSE06 on the channel's crystal (4 atoms): 11 s on 16 vCPUs (Intel Xeon).", "melt, quench and vibrations of the glass with PET-MAD, 6 runs (106 atoms): 2,144 to 2,496 s each on 4 vCPUs (AMD EPYC).", "r²SCAN relaxation of the glass in the DFT code, 6 runs (106 atoms): 123 to 432 s each on 16 vCPUs (AMD EPYC).", "levels of the glass in the DFT code, once with HSE06 and twice with dielectric-dependent PBE0, 6 runs (106 atoms): 331 to 593 s each on 16 vCPUs (AMD EPYC).", "melt and quench of the insulator on the channel with PET-MAD, 10 runs (283 atoms): 889 to 1,781 s each on 16 vCPUs (AMD EPYC, Intel Xeon).", "r²SCAN relaxation of the stack in the DFT code, 10 runs (373 atoms): 397 to 949 s each on 16 vCPUs (AMD EPYC, Intel Xeon)."]}